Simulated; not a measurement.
{"formula": "HfPd7Ga2", "space_group": "I4/mmm", "property": "relaxed structure and formation energy", "method": {"name": "r²SCAN", "program": "dft", "known_error": "On alloys and other crystals with few anions or none in our tests, it missed measured formation enthalpies by 0.05 eV per atom and volumes by 1.5% on average. Its competing phases and elements may have used any of our builds. Put on one zero, their energies agreed within 0.13 meV per atom in nine of ten, but about one magnetic run in fifty ended in another state."}, "notes": ["A learned potential took the relaxation's first steps, and DFT finished it. No distortion of lower symmetry was looked for, except any that an order of spins or orbitals brings, so the crystal may be unstable against one.", "The values with spin–orbit coupling rest on a further run, with no atom moved. All the others leave it out.", "The hull is built from a list of measured and predicted phases of these elements, in the same method. Most of those were relaxed by a learned potential and then loosely by DFT, which in a few left the potential's cell as it was.", "In our tests the cohesive energies of 22 transition metals missed by 0.4 eV per atom on average, and a compound carries its elements' errors in proportion.", "The states at the Fermi level are averaged over about 0.1 eV.", "A label such as Pd1 counts that element's sites, in the structure's order.", "The formation energy is relative to hcp Hf, fcc Pd (ferromagnetic in r²SCAN, unlike the real metal; the moments lower that metal by about 10 meV per Pd atom) and α-Ga.", "Our list of phases has no other structure of this formula, so none was compared."], "structure": {"cell": {"a": 4.035, "c": 19.756}, "sites": [["Hf", "2a", 0, 0, 0], ["Pd", "2b", 0, 0, 0.5], ["Pd", "4d", 0, 0.5, 0.25], ["Pd", "8g", 0, 0.5, 0.0983], ["Ga", "4e", 0, 0, 0.3251]], "relaxed_in": "r²SCAN", "before_relaxation": {"source": "a calculated one from the Alexandria database", "space_group": "I4/mmm", "cell": {"a": 4.07, "c": 19.95}, "sites": [["Hf", "2a", 0, 0, 0], ["Pd", "2b", 0, 0, 0.5], ["Pd", "4d", 0, 0.5, 0.25], ["Pd", "8g", 0, 0.5, 0.0979], ["Ga", "4e", 0, 0, 0.3254]]}}, "values": {"formation_energy_eV_per_atom": -0.688, "energy_above_hull_meV_per_atom": 52, "cohesive_energy_eV_per_atom": 4.76, "band_gap_eV": 0.0, "states_at_fermi_level_per_eV_per_atom": 0.35, "unenhanced_sommerfeld_coefficient_mJ_per_K2_per_mol_of_atoms": 0.82, "density_g_per_cm3": 10.97, "volume_Å3_per_atom": 16.08, "magnetic_order": "none", "formation_energy_with_spin_orbit_eV_per_atom": -0.684, "band_gap_with_spin_orbit_eV": 0.0, "states_at_fermi_level_with_spin_orbit_per_eV_per_atom": 0.35, "dimensions_of_bonding": 3, "is_polar": false, "nearest_neighbours_Å": {"Pd–Ga": 2.5, "Hf–Pd": 2.8, "Pd–Pd": 2.8}, "neighbours": {"Hf": "12 Pd (8 at 2.80 and 4 at 2.85 Å) [cuboctahedron]", "Pd1": "8 Pd at 2.80 Å and 4 Hf at 2.85 Å [cuboctahedron]", "Pd2": "4 Ga at 2.50 Å and 6 Pd (4 at 2.85 and 2 at 3.00 Å)", "Pd3": "2 Ga at 2.52 Å (106° apart), 2 Hf at 2.80 Å and 7 Pd (2 at 2.80, 4 at 2.85 and 1 at 3.00 Å)", "Ga": "8 Pd (4 at 2.50 and 4 at 2.52 Å) [cube]"}, "lowest_mixture_of_other_formulas": [{"formula": "Pd2Ga", "space_group": "Pnma", "share_of_atoms": 0.6, "formation_energy_eV_per_atom": -0.645, "structure_is_from": "the Materials Project"}, {"formula": "HfPd3", "space_group": "P6_3/mmc", "share_of_atoms": 0.4, "formation_energy_eV_per_atom": -0.881, "structure_is_from": "the Materials Project"}], "energy_above_that_mixture_meV_per_atom": 52}, "notes_on_the_results": {"notes": ["No lower state came from starting with parallel spins."]}, "run_times": {"relaxation_and_ground_state": ["The learned potential PET-MAD, first guess at the structure, which DFT may not use (10 atoms): 12 s on 4 vCPUs (Intel Xeon).", "r²SCAN single point, 5 runs (10 atoms): from 8 s (243 k-points, light settings) to 19 s (576 k-points) on 4 vCPUs (Intel Xeon), summing to 64 s.", "r²SCAN relaxation (10 atoms, 243 k-points, 5 steps): 16 s on 4 vCPUs (Intel Xeon).", "r²SCAN single point with band energies (10 atoms, 288 k-points, bands at 157 k-points): 10 s on 16 vCPUs (AMD EPYC).", "r²SCAN single point with density of states (10 atoms, 147 k-points, 1,176-point k-mesh for the density of states): 24 s on 4 vCPUs (Intel Xeon).", "r²SCAN+SOC single point with density of states (10 atoms, 147 k-points, 1,176-point k-mesh for the density of states): 22 s on 16 vCPUs (AMD EPYC).", "Together these used 16 vCPU-minutes."]}}